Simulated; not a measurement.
{"formula": "Hf5Co4Pd", "space_group": "P4/mmm", "property": "plasma frequency and Fermi velocity", "method": {"name": "r²SCAN", "program": "The DFT code and BoltzTraP2 26.3.1", "known_error": "In our tests on 28 metals, its plasma frequencies missed the measured ones by 13% in the median and were mostly too high, most of all in the magnets Fe and FeSn, at 1.7 and 2.6 times the measured."}, "notes": ["BoltzTraP2 interpolated the bands from 3165 irreducible k-points. The sums over the Fermi surface are at 300 K, without spin–orbit coupling. The plasma frequency is Drude's, unscreened. All electrons are taken to have one mean free path λ, which isn't calculated. Correlations that make electrons heavier are left out.", "These are the figures of the magnetic order that is given, and can change much with that order.", "The remaining notes are on the crystal's structure and ground state.", "r²SCAN puts the magnetic metals Cr, Fe and Co too low in energy beside many of their compounds, so one that has been made can seem unstable, most of all where that element is among its competing phases.", "r²SCAN can give a metal moments that are too large, or that the real one lacks, and can choose the wrong order."], "structure": {"cell": {"a": 3.178, "c": 16.212}, "sites": [["Hf", "1a", 0, 0, 0], ["Hf", "2g", 0, 0, 0.1949], ["Hf", "2g", 0, 0, 0.3903], ["Co", "2h", 0.5, 0.5, 0.0979], ["Co", "2h", 0.5, 0.5, 0.2932], ["Pd", "1d", 0.5, 0.5, 0.5]], "relaxed_in": "r²SCAN", "starting_structure": "a calculated one from the Alexandria database"}, "values": {"plasma_frequency_eV": 3.55, "rms_fermi_velocity_1e5_m_per_s": 3.82, "resistivity_times_mean_free_path_1e-16_ohm_m2": 16.5, "lowest_plasma_frequency_eV": 1.22, "highest_plasma_frequency_eV": 4.26, "resistivity_times_mean_free_path_along_best_axis_1e-16_ohm_m2": 11.6, "resistivity_times_mean_free_path_along_worst_axis_1e-16_ohm_m2": 101}, "ground_state": {"method": "r²SCAN", "program": "dft", "energy_above_hull_meV_per_atom": 22, "magnetic_order": "antiferromagnetic"}, "notes_on_the_results": {"notes": ["The plasma frequency is 4.26 eV in the ab plane and 1.22 along c, with a root mean square of 3.55. On their own k-mesh, these sums have 0.54 states per eV and atom at the Fermi level.", "The resistivity times λ is 11.6 × 10⁻¹⁶ Ω m² in the ab plane and 101 along c, with a harmonic mean of 16.5."]}, "run_times": {"this_property": ["r²SCAN single point with band energies, 30 runs (20 atoms, 256 k-points, spin-polarised): from 78 s (bands at 160 k-points) to 6.3 min (bands at 288 k-points) on 16 vCPUs, summing to 1.7 h.", "BoltzTraP2, band interpolation and Boltzmann transport, 5 runs (20 atoms): from 4 s (18 bands, 42 irreducible k-points) to 18 s (20 bands, 1,155 irreducible k-points) on 4 vCPUs, summing to 42 s.", "BoltzTraP2, band interpolation and Boltzmann transport (20 atoms, 20 bands, 3,165 irreducible k-points): 66 s on 32 vCPUs (AMD EPYC).", "Together these used 28 vCPU-hours."]}}